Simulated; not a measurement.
{"formula": "Be2SnGeP4", "space_group": "I-4", "property": "point defect", "of": {"defect": "Al on Be's site", "site": ["Be", "2c", 0, 0.5, 0.25]}, "method": {"name": "HSE06 supercell at one k-point, with the atoms held where r²SCAN left them after a search in PBEsol, and corrected for its size", "program": "VASP 6.6.1, with our DFT code for the band gap and the permittivities, and pydefect 0.10.1 for the correction"}, "notes": ["Charges from +1 to −1 were calculated, in a supercell of 48 atoms whose images lie 9.9 Å apart. There, at one mean-value k-point, away from Γ, VASP relaxed eleven defect structures with PBEsol, and then, with r²SCAN, the best at each charge that the defect held. A relaxation stops, often at its first step in the second functional, once it is predicted to gain under 4 meV more in the first or 8 meV in the second, and that gain is counted. One that runs out of steps may have up to 50 meV left. The size correction (after Kumagai and Oba) uses a static permittivity of 11.3 to 11.4 by axis. Of two sites it is on the one that is lowest at a charge of +1, by 0.12 eV in PBEsol. Its other charges were started only there, and on another site its levels may differ.", "Only the nearest neighbours are listed, so longer bonds may be left out.", "A shallow level's depth isn't the hybrid's own, since the model takes its mass and permittivity from the study in r²SCAN.", "The remaining notes are on the crystal's structure and ground state.", "The gap in r²SCAN is typically 20 to 30% too narrow, by our tests."], "caution": "Some of these results are doubtful; see the notes after them.", "structure": {"cell": {"a": 5.298, "c": 10.646}, "sites": [["Be", "2a", 0, 0, 0], ["Be", "2c", 0, 0.5, 0.25], ["Sn", "2b", 0, 0, 0.5], ["Ge", "2d", 0, 0.5, 0.75], ["P", "8g", 0.2121, 0.235, 0.1302]], "relaxed_in": "r²SCAN", "starting_structure": "a calculated one from the Open Quantum Materials Database"}, "values": {"host_band_gap_eV": 1.63, "stable_charges": [1, 0], "further_charges_may_be_stable": true, "transition_levels": [{"charges": "+1/0", "above_valence_band_eV": 1.59, "below_conduction_band_eV": 0.04, "kind": "shallow donor"}]}, "ground_state": {"method": "r²SCAN", "program": "our DFT code", "energy_above_hull_meV_per_atom": 15, "magnetic_order": "none"}, "notes_on_the_results": {"notes": ["VASP then ran HSE06 on two of the defect's structures and on the perfect cell, with the atoms held. Those are the states that were stable in r²SCAN or might become so, and the hybrid hasn't tested any other charge. The valence-band top is the perfect cell's highest level, moved by r²SCAN's step from its k-point to the true top, and the gap of 1.6 eV is HSE06's by our DFT code. These values leave out spin–orbit coupling, which narrows the ground state's gap by 0.03 eV.", "As the Fermi level rises through the gap, the defect's charge goes from +1 to 0. (+1/0) is shallow: no deeper state of its electron was found, and a hydrogen-like model with a calculated band mass of 0.37 free-electron masses binds it by roughly 0.039 eV. No negative state was found to be stable in the gap.", "Counting from the valence-band top, the study from r²SCAN's energies, in the same gap, has (+1/0) shallow, about 0.039 eV from the conduction-band bottom by a hydrogen-like model.", "At a charge of +1, it has 4 P at 2.34 Å, where Be had 4 P at 2.20 Å.", "In HSE06 some of the charge is in a band at a charge of 0, so that state is left out.", "At a charge of −1 the extra electrons spread widely from each of the search's usual starting structures that settled in PBEsol, whose conduction band lies too low. So four distorted starting structures were relaxed again at a k-point where that band lies 0.57 eV higher. None gave a settled structure with those electrons localised in the gap. A DX centre isn't ruled out.", "These further numbers aren't settled. A state at a charge of 0 isn't counted, since some of the charge is in a band. If it is counted, then by HSE06's own states, at +1 and 0, (+1/0) lies 0.21 eV below the conduction-band bottom. The energy of so spread an electron depends on the cell. At its one k-point, the perfect crystal's lowest empty level lies 0.17 eV above the conduction-band bottom, and the electron gains up to 0.15 eV by exchange with itself."], "on_the_method": {"known_error": "Twenty donors' levels were 0.13 eV from measured ones on average, but the eight deeper than 0.1 eV were 0.3 off and the worst 1.2."}}, "run_times": {"this_property": ["Our DFT code, r²SCAN single point (8 atoms, 75 k-points): 8 s on 4 vCPUs (Intel Xeon Platinum 8259CL).", "Our DFT code, HSE06 single point with band energies, 2 runs (8 atoms, 5×5×5 k-mesh): 53 s (bands at 1 k-point) and 65 s (bands at 3 k-points) on 16 vCPUs (Intel Xeon).", "Our DFT code, r²SCAN single point with band energies (8 atoms, 128 k-points, bands at 4 k-points): 6 s on 4 vCPUs (AMD EPYC).", "Our DFT code, r²SCAN DFPT Γ-point phonons, permittivity and Born charges with their ground state (8 atoms, 144 k-points, further k-points of its own for the field's response): 26 s on 16 vCPUs (AMD EPYC).", "pydefect, finite-size charge corrections, 11 runs: 2 to 3 s each on 4 vCPUs, summing to 26 s.", "Its runs, timed or not, include those on the perfect crystal, and the semilocal search for the defect's structures."]}}